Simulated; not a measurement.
{"formula": "RbGdW2O8", "space_group": "C2/c", "property": "Mössbauer parameters", "of": {"nucleus": "155Gd"}, "method": {"name": "r²SCAN", "program": "dft", "known_error": "In our tests its isomer shifts missed 17 measured ones by 0.02 mm/s on average, of a range of 0.7."}, "notes": ["The parameters are for atoms at rest. Velocities are for the γ ray of 86.5 keV. The coupling is eQVzz, for the ground level's tabulated quadrupole moment Q of +1270 mb (Stone, IAEA, INDC(NDS)-0833, 2021).", "The isomer shift is against a source in SmPd₃, from the density at the nucleus by a straight line that is fitted to the measured shifts of 17 sites. Thirteen of those sites are in closely related silicides, and none is in an oxide. In our tests on three metals, Vzz was 0.4 to 1.6 times the measured one.", "Spin–orbit coupling is left out, which can move the gradients at and beside Gd and W. In our tests it moved some heavy elements' by next to nothing, and Bi's in Bi₂Se₃ by over half.", "The gradients are those of the magnetic state, whose order, uneven filling of the orbitals or slight distortion can give a site a gradient or an asymmetry that the structure's symmetry forbids.", "The remaining notes are on the crystal's structure and ground state.", "In a wide-gap oxide of Ti, V, Nb, Ta, Mo or W, the gap in r²SCAN is typically 0 to 15% below the measured edge of absorption, by our tests.", "r²SCAN can choose the wrong magnetic order, or give one to a crystal that really has none."], "caution": "The crystal's structure or ground state is in some doubt; see the notes after the results.", "structure": {"cell": {"a": 10.729, "b": 10.537, "c": 7.604, "beta": 130.53}, "sites": [["Rb", "4e", 0, 0.1977, 0.25], ["Gd", "4e", 0, 0.7726, 0.25], ["W", "8f", 0.1942, 0.499, 0.732], ["O", "8f", 0.0237, 0.3931, 0.9719], ["O", "8f", 0.1301, 0.0785, 0.6939], ["O", "8f", 0.1881, 0.4291, 0.4379], ["O", "8f", 0.2273, 0.1569, 0.1317]], "relaxed_in": "r²SCAN", "starting_structure": "a measured one from the Crystallography Open Database"}, "values": {"sites": {"Gd": {"isomer_shift_mm_per_s": 0.57, "quadrupole_coupling_mm_per_s": 5.43, "Vzz_1e21_V_per_m2": 12.3, "asymmetry": 0.48, "Vzz_axis": "at 50° to its shortest bond (to O)"}}}, "ground_state": {"method": "r²SCAN", "program": "dft", "energy_above_hull_meV_per_atom": 0, "magnetic_order": "antiferromagnetic", "kind_of_order_is_decided_in_this_method": false}, "notes_on_the_results": {"notes": ["No hyperfine field is given, since in our tests at Eu and Gd its contact part was 3 to 8 times the whole measured field.", "The remaining notes are on the crystal's structure and ground state.", "Learned potentials relaxed some other structures of this formula and put them higher, and DFT didn't calculate them, so one may still be lower.", "The magnetic order is undecided, since the lowest states are too close to rank with confidence."]}, "run_times": {"this_property": ["r²SCAN single point with electric field gradients (24 atoms, 5×5×5 k-mesh, spin-polarised): 75 s on 16 vCPUs (AMD EPYC)."]}}